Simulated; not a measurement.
{"step": "Si3H8* → SiH3SiH2SiH2* + H*", "covered_by": "Si*, 16 in the cell, or 13.7 a nm²", "face": "CoSi(100)", "about": "Part of a network of reactions for the thermal atomic layer deposition of CoSi on itself. The slab was cut from the crystal at rev-vdW-DF2's lattice (a = 4.419 Å), and is 7.5 Å thick, with its lowest 50% of atoms held and Co and Si outermost. In rev-vdW-DF2 it had the lowest surface energy, by only 1 to 3%, of 29 endings of 6 low-index faces that aren't polar, each in its smallest cell, at chemical potentials midway between those of the film's equilibria with its two neighbouring solids. In rev-vdW-DF2's tests of this slab with Cl, CO and an adatom, a finer k-mesh than the energies' moved an energy of adsorption by up to 0.008 eV (0.5%), a wider cell (where the site was the same) by 0.005 eV (0.3%), and more held layers by 0.01 eV (0.7%), where the percentages are of those energies' mean size. The clean slab has no moment in rev-vdW-DF2, but r²SCAN+rVV10 has a magnetic state that is 20 meV an atom lower, which isn't used.", "method": "Plane-wave PAW DFT in our DFT code. rev-vdW-DF2 made the structures and vibrations, from starts that learned potentials proposed, and r²SCAN+rVV10, optB88-vdW and RPBE are single points on those structures. optB88-vdW is close kin to rev-vdW-DF2, so their agreement shows little. RPBE has no dispersion, so it binds large fragments too weakly, to the slab and to each other. A star marks what is adsorbed. Energies are electronic, with no zero-point energy unless they say so. PET-MAD ran with D3 dispersion. The slab is Co48Si48, with its lowest 48 atoms held, in a cell of 1.17 nm² by 27.5 Å, with a dipole correction. Its k-mesh is 2×2 shifted for structures and 3×3 for energies, which are extrapolated from a Gaussian smearing of 0.2 eV. Each energy had a search for lower electronic states. rev-vdW-DF2's also tested for a magnet, and the other methods have spin only where it found one. In a bond or a structure the slab's atoms are marked (s) and the layer's (l), and z is from the slab's highest atom under the layer alone. Atoms count as bonded within 1.22 times the sum of their covalent radii plus 0.1 Å, and hollows of different stacking aren't told apart. Wavenumbers are with the slab held still, so by the reduced mass the stretch of a bond to one of its atoms is too low, by up to about half where that atom is much the lighter. The layer is held still too, so the stretch of a heavy atom's bond to one of its light atoms can be several times too low. The layer serves as the surface. Its atoms stay near their places in the lowest arrangement found in which all touch the slab, and none of the slab's moves by over about 1.8 Å. Each energy is taken against that layer alone. Whatever the equation names is added to the whole layer. Whether such a layer would form, or last at a process's temperature, isn't tested here. Each reactant and product is at its lowest found, in a cell of its own with the whole layer. But Si3H8* was sought by landing the free molecule, so a lower form may lie behind a barrier. A path may pass through such a form, and the values still count from the given one.", "the_layer_alone_in_rev-vdW-DF2": {"copies_by_their_bonds": {"Si to 1 Co and 1 Si": 6, "Si to 2 Co and 1 Si": 3, "Si to 1 Co": 2, "Si to 2 Co and 2 Si": 2, "Si to 1 Si": 2, "Si to 2 Co and 3 Si": 1}, "contacts_of_bonding_length_between_copies": {"Si–Si": 22}}, "search": "The learned potential PET-MAD began 18 scans and 40 guesses with the bonds half made, and refined the lowest. DFT tried 3 of its lowest paths, and a lower one may exist. Moves between sites are taken to be faster than the step.", "known_errors": ["Against 15 barriers of small molecules on Ru, Rh, Ir and NiAl, derived from measurements (three are those of functionals that match molecular beams, one of them RPBE), the mean absolute error was 0.41 eV (46% of the mean size) in rev-vdW-DF2, 0.50 (55%) in r²SCAN+rVV10, 0.35 (39%) in optB88-vdW and 0.16 (18%) in RPBE. On average rev-vdW-DF2 put the 7 from the gas 0.56 eV (77%) too low, the 5 splittings on the surface 0.29 eV (31%) too low and the 3 recombinations 0.28 eV (22%) too high. In rev-vdW-DF2, 29 differences between them of over 0.2 eV (0.87 on average) were 58% off, and 86% had the right sign. So rev-vdW-DF2 missed our pass mark (0.2 eV and 25%, with differences under 50% off and 85% right in sign). RPBE met it. Trends between faces are barely tested. No measured case had a halogen, a precursor or a large ligand, or was on Mo or a silicide.", "That check is of clean faces. Among spectators only two values were checked, water's binding among O on Ru and CO's barrier to burning among O on Rh (with 0.44 of a layer, against the measured 0.5), and the mean absolute error was 0.18 eV (20% of the mean size) in rev-vdW-DF2, 0.33 (37%) in r²SCAN+rVV10, 0.18 (21%) in optB88-vdW and 0.27 (30%) in RPBE. These are too few for a pass.", "A lower arrangement may exist. A fragment that is no step's reactant has seldom had such a start.", "Of 161 random states and tops on covered faces, a search twice as long from another seed found one lower by over 0.1 eV for 29 (18%), by 1.12 eV at most, and only a higher one for 25. It found one for 1 of the 2 that had none.", "In 14 random cases with no spin in the narrower cells, VASP's r²SCAN+rVV10 gave the saddles' heights over their two ends within 0.008 eV of this program's on average (1.0% of their mean size), and 0.04 eV at worst."], "outcome": "The top is a saddle that was converged on DFT's forces, with a negative curvature along its mode. DFT relaxations from its two sides gave the structures before and after it. Those could stop at 0.05 eV/Å, so either may be a shelf and no true minimum.", "top_above_the_reactants_eV": {"covered": {"rev-vdW-DF2": 0.65, "r²SCAN+rVV10": 0.69, "optB88-vdW": 0.77, "RPBE": 0.87, "range": "0.22 eV, 30% of their mean size (0.12 eV without RPBE)"}, "clean": {"rev-vdW-DF2": 0.22, "r²SCAN+rVV10": 0.34, "optB88-vdW": 0.22, "RPBE": 0.21}}, "top_above_the_free_molecule_eV": {"covered": {"rev-vdW-DF2": 0.07, "r²SCAN+rVV10": 0.13, "optB88-vdW": 0.08, "RPBE": 1.17, "range": "1.10 eV, 303% of their mean size (0.06 eV without RPBE)", "signs": "agree"}, "clean": {"rev-vdW-DF2": -3.25, "r²SCAN+rVV10": -3.67, "optB88-vdW": -2.94, "RPBE": -1.89}}, "top_above_the_products_eV": {"covered": {"rev-vdW-DF2": 1.69, "r²SCAN+rVV10": 1.8, "optB88-vdW": 1.83, "RPBE": 2.11, "range": "0.42 eV, 23% of their mean size (0.14 eV without RPBE)"}}, "reaction_energy_eV": {"covered": {"rev-vdW-DF2": -1.04, "r²SCAN+rVV10": -1.11, "optB88-vdW": -1.06, "RPBE": -1.23, "range": "0.19 eV, 17% of their mean size (0.07 eV without RPBE)", "signs": "agree"}}, "rise_of_the_top_from_the_clean_face_eV": {"rev-vdW-DF2": 3.32, "r²SCAN+rVV10": 3.8, "optB88-vdW": 3.02, "RPBE": 3.06, "range": "0.78 eV, 24% of their mean size (0.78 eV without RPBE)", "signs": "agree"}, "rates": {"about": "By transition-state theory, at kT/h over the highest in free energy of the top and the two sides, with no tunnelling, diffusion or count of equivalent paths. Where two fragments meet, a constant is per site, and is to be multiplied by both coverages. The adsorbate's atoms vibrate harmonically on a rigid slab, with imaginary modes and those under 50 cm⁻¹ raised to that, which understates the entropy of what is loosely bound. They leave out the layer's own vibrations and the entropy of its arrangements.", "°C": [200, 300, 400], "forward": {"rev-vdW-DF2_zero_point_change_to_the_top_eV": -0.08, "rev-vdW-DF2_prefactor_over_the_top_at_300_°C_per_s": "4.7e+11", "log10_rate_constant_per_s": {"rev-vdW-DF2": [5.6, 6.7, 7.4], "r²SCAN+rVV10": [5.2, 6.4, 7.2], "optB88-vdW": [4.4, 5.7, 6.6], "RPBE": [3.3, 4.7, 5.8], "range": [2.3, 2.0, 1.6], "range_without_RPBE": [1.2, 1.0, 0.8]}}, "backward": {"rev-vdW-DF2_zero_point_change_to_the_top_eV": -0.09, "rev-vdW-DF2_prefactor_over_the_top_at_300_°C_per_s": "5.7e+12", "log10_rate_constant_per_s": {"rev-vdW-DF2": [-4.3, -1.3, 0.8], "r²SCAN+rVV10": [-5.6, -2.3, 0.0], "optB88-vdW": [-5.8, -2.6, -0.3], "RPBE": [-8.8, -5.0, -2.3], "range": [4.5, 3.7, 3.1], "range_without_RPBE": [1.5, 1.3, 1.1]}}, "from_the_gas": {"about": "Of an ideal gas that is trapped at every collision, and then either leaves or takes this step, on 15 sites a nm².", "collisions_per_site_and_s_at_10_Pa": [8400.0, 7600.0, 7000.0], "log10_chance_per_collision": {"rev-vdW-DF2": [-5.2, -5.1, -4.9], "r²SCAN+rVV10": [-5.9, -5.6, -5.4], "optB88-vdW": [-5.4, -5.2, -5.0], "RPBE": [-16.9, -14.7, -13.1], "range": [11.7, 9.6, 8.2], "range_without_RPBE": [0.7, 0.5, 0.5]}}}, "in_rev-vdW-DF2": {"apart": {"Si3H8*": "no bond to the slab", "H*": "H to 1 Si", "SiH3SiH2SiH2*": "Si to 1 Si"}, "along_the_path": {"before": {"eV_against_the_top_on_the_structures_mesh": -0.63, "parting_Si1–H2_Å": 1.5, "bonded": "no bond to the slab"}, "top": {"eV_against_the_top_on_the_structures_mesh": 0.0, "parting_Si1–H2_Å": 1.73, "bonded": "Si to 1 Si; H to 1 Si"}, "after": {"eV_against_the_top_on_the_structures_mesh": -0.9, "parting_Si1–H2_Å": 3.58, "bonded": "Si to 1 Si; H to 1 Si"}}, "at_the_top": {"bonds_to_the_slab_Å": {"Si1–Si(l)": [2.79], "H2–Si(l)": [1.8]}, "own_bonds_Å": {"Si1–H2": 1.73, "Si1–H3": 1.5, "Si1–H4": 1.51, "Si1–Si5": 2.36, "Si5–H6": 1.5, "Si5–H7": 1.5, "Si5–Si8": 2.36, "Si8–H9": 1.5, "Si8–H10": 1.5, "Si8–H11": 1.5}, "bader_charge_e": -0.3, "bader_charges_e": {"Si1": 1.56, "Si5": 1.26, "Si8": 1.9}, "work_function_eV": {"the_layer_alone": 4.54, "with_it": 4.59}, "wavenumbers_cm-1": "219i 34 55 67 83 109 129 148 259 356 372 431 446 458 523 574 633 645 677 817 845 859 890 904 912 1110 2041 2086 2089 2105 2111 2119 2141", "structure_Å": "Si1 0.00 0.00 3.83; H2 0.61 -0.40 2.26; H3 0.27 -1.34 4.45; H4 1.23 0.86 4.01; Si5 -1.65 1.09 5.12; H6 -1.22 1.30 6.54; H7 -1.85 2.45 4.51; Si8 -3.72 -0.04 5.07; H9 -4.73 0.72 4.26; H10 -3.59 -1.41 4.48; H11 -4.26 -0.18 6.46; Si(l) -1.98 -0.22 1.87; Si(l) 2.01 -0.69 1.16"}}, "notes": ["Si3H8* is bound differently on the clean face (Si to 1 Co; H to 1 Co (×3); Si to 1 Co and 1 Si (×2)), so the two faces' values are of unlike states.", "Si3H8* is taken as it lands from the gas, with no full bond from its Si to the slab. A form with one may be much lower, and may be the one in which it lands on another face.", "The clean face's top is no saddle.", "The two faces' tops are bound in unlike ways, so their difference includes a change of path.", "In RPBE the reactant lies above the free molecule at this structure, so barriers and rates from that state mean little there."], "doubts": ["Some of these results are doubtful; see the notes after them."], "notes_on_the_results": {"doubts": ["In rev-vdW-DF2 2 of 4 starts of Si3H8* on the clean face didn't stay as they were. The lowest of those became SiH3SiH2SiH2* + H*, 0.19 eV above the given state, which may be short-lived.", "On PET-MAD 58 of 112 starts of Si3H8* on the clean face broke up, so it may split as it lands. Its state is only the lowest that stayed whole.", "In rev-vdW-DF2 1 of 3 starts of SiH3SiH2SiH2* on the clean face didn't stay as they were. The lowest of those became SiH3SiHSiH2* + H*, 0.14 eV above the given state, which may be short-lived."]}, "run_times": ["a search for a fragment's layers with the learned potential PET-MAD (120 atoms): 4,148 s on 16 vCPUs (AMD EPYC).", "anneals by molecular dynamics, and relaxations with a learned potential, and not DFT (112 atoms): 157 s on one shared H100.", "relaxations with a learned potential, and not DFT (112 atoms): 2 s on one shared H100.", "rev-vdW-DF2 relaxation of a slab in our DFT code, 5 runs (112 atoms): 84 to 184 s each on 16 vCPUs (AMD EPYC, Intel Xeon).", "rev-vdW-DF2 single point on a slab in our DFT code, with a search for lower electronic states, 4 runs (112 to 123 atoms): 28 to 774 s each on 16 vCPUs (AMD EPYC, Intel Xeon).", "a search for a fragment's poses with the learned potential PET-MAD (123 atoms): 982 s on 16 vCPUs (AMD EPYC).", "a search for a step's saddles with the learned potential PET-MAD (123 atoms): 2,979 s on 16 vCPUs (AMD EPYC).", "rev-vdW-DF2 search for a saddle and its ends in our DFT code, with the learned potential PET-MAD choosing the steps (123 atoms): 1,204 s on 16 vCPUs (AMD EPYC).", "r²SCAN+rVV10 single point on a slab in our DFT code, with a search for lower electronic states, 2 runs (112 to 123 atoms): 271 to 280 s each on 16 vCPUs (Intel Xeon).", "optB88-vdW single point on a slab in our DFT code, with a search for lower electronic states, 2 runs (112 to 123 atoms): 52 to 176 s each on 16 vCPUs (AMD EPYC, Intel Xeon).", "RPBE single point on a slab in our DFT code, with a search for lower electronic states, 2 runs (112 to 123 atoms): 79 to 97 s each on 16 vCPUs (AMD EPYC, Intel Xeon).", "rev-vdW-DF2 force constants of an adsorbate by finite differences in our DFT code, 2 runs (123 atoms): 441 to 1,451 s each on 16 vCPUs (Intel Xeon)."]}